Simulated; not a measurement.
{"formula": "MgIr2O6", "space_group": "P321", "property": "electric field gradients and quadrupole couplings", "method": {"name": "r²SCAN", "program": "dft", "known_error": "These runs use the DFT code's usual PAW data, as the ground state did."}, "notes": ["The gradients are for atoms at rest. Vzz is the tensor's principal value of largest size. A coupling is the size of eQVzz/h, for the isotope's tabulated quadrupole moment Q (Stone, IAEA, INDC(NDS)-0833, 2021). A site's number counts its element's sites in the structure's order.", "Spin–orbit coupling is left out, which can move the gradients at and beside Ir. In our tests it moved some heavy elements' by next to nothing, and Bi's in Bi₂Se₃ by over half.", "The gradient at Ir depends on how its open d shell is filled, which spin–orbit coupling, left out here, can change. In our tests on four salts of Fe with nearly degenerate d orbitals, the splittings were mostly 1.6 to 3 times too large.", "The remaining notes are on the crystal's structure and ground state.", "Without a U, r²SCAN can turn an insulating oxide or halide with moments into a metal.", "The magnetic orders were compared without spin–orbit coupling, which is strong on Ir, and can change which is lowest.", "r²SCAN can give a metal moments that are too large, or that the real one lacks, and can choose the wrong order."], "caution": "Some of these results are doubtful; see the notes after them.", "structure": {"cell": {"a": 8.621, "c": 4.274}, "sites": [["Mg", "1a", 0, 0, 0], ["Mg", "2d", "1/3", "2/3", 0.4977], ["Ir", "3e", 0.3414, 0, 0], ["Ir", "3f", 0.675, 0, 0.5], ["O", "6g", 0.1075, 0.561, 0.2504], ["O", "6g", 0.1092, 0.2262, 0.2436], ["O", "6g", 0.2169, 0.4406, 0.745]], "relaxed_in": "r²SCAN", "starting_structure": "a calculated one from the Alexandria database"}, "values": {"sites": {"Mg1": {"Vzz_1e21_V_per_m2": 0.34, "asymmetry": 0.29, "isotope": "25Mg", "quadrupole_coupling_size_MHz": 1.65, "highest_NQR_line_MHz": 0.487}, "Mg2": {"Vzz_1e21_V_per_m2": 0.15, "asymmetry": 0.97, "isotope": "25Mg", "quadrupole_coupling_size_MHz": 0.714, "highest_NQR_line_MHz": 0.19}, "Ir1": {"Vzz_1e21_V_per_m2": 14.4, "asymmetry": 0.6, "isotope": "191Ir", "quadrupole_coupling_size_MHz": 283, "highest_NQR_line_MHz": 150}, "Ir2": {"Vzz_1e21_V_per_m2": 14.7, "asymmetry": 0.69, "isotope": "191Ir", "quadrupole_coupling_size_MHz": 289, "highest_NQR_line_MHz": 155}, "O1": {"Vzz_1e21_V_per_m2": 9.71, "asymmetry": 0.32, "isotope": "17O", "quadrupole_coupling_size_MHz": 6.01, "highest_NQR_line_MHz": 1.77}, "O2": {"Vzz_1e21_V_per_m2": 9.83, "asymmetry": 0.22, "isotope": "17O", "quadrupole_coupling_size_MHz": 6.08, "highest_NQR_line_MHz": 1.81}, "O3": {"Vzz_1e21_V_per_m2": 9.87, "asymmetry": 0.23, "isotope": "17O", "quadrupole_coupling_size_MHz": 6.11, "highest_NQR_line_MHz": 1.81}}}, "ground_state": {"method": "r²SCAN", "program": "dft", "energy_above_hull_meV_per_atom": 90, "magnetic_order": "antiferromagnetic", "kind_of_order_is_decided_in_this_method": false}, "notes_on_the_results": {"notes": ["By Löwdin's projections in the DFT code, Ir1's d orbitals hold 6.80 electrons, and dxy + dx²−y² − (dxz + dyz)/2 − dz² is +0.12, with z along the axis of Vzz; Ir2's d orbitals hold 6.83 electrons, and dxy + dx²−y² − (dxz + dyz)/2 − dz² is +0.14, with z along the axis of Vzz. These counts move charge from anions to cations, so they compare only between sites with like neighbours, and to about 0.03 electron. A positive imbalance makes Vzz more positive, but uneven p orbitals, which aren't counted, often outweigh it.", "The gradient at Ir1 and Ir2 is less sure than the known error says.", "At Mg1, Mg2, O1, O2 and O3, a coarser mesh of k-points may change the gradient by up to a quarter, or by 0.04 × 10²¹ V/m² where it is small.", "The gradients are those of the magnetic state, whose order, uneven filling of the orbitals or slight distortion can give a site a gradient or an asymmetry that the structure's symmetry forbids. Where it makes a site's atoms differ, the largest is given. Vzz runs from +11.6 to +14.4 at Ir1, from +11.5 to +14.7 at Ir2 and from +9.52 to +9.87 at O3. An NQR line leaves out the hyperfine field of that order, which would split it.", "Where the asymmetry is near 1, Vzz's sign and axis say little.", "The remaining notes are on the crystal's structure and ground state.", "The crystal lies 90 meV per atom above another structure of this formula, one built by analogy with a form of MgRu₂O₆, in space group P4_2/mnm.", "In its magnetic order, a distortion shifts atoms by up to 0.02 Å, which is averaged out in the structure that is given.", "By the formula's charges, its Ir has four 5d electrons, and in an octahedron spin–orbit coupling usually leaves such an ion with no moment (J = 0). So the real crystal may well have no moments on Ir, and no order of them. In our tests K₂OsBr₆ and Ba₂YIrO₆ kept their moments even with the coupling, though both are really non-magnetic (Warzanowski et al., doi:10.1103/PhysRevB.108.125120, 2023; and Hammerath et al., arXiv:1707.06027, 2017)."]}, "run_times": {"this_property": ["r²SCAN single point with electric field gradients (54 atoms, 180 k-points, spin-polarised): 5.6 min on 16 vCPUs (Intel Xeon).", "r²SCAN single point with electric field gradients on a coarser k-mesh as a check (54 atoms, 112 k-points, spin-polarised): 3.8 min on 16 vCPUs (Intel Xeon).", "r²SCAN single point (54 atoms, 180 k-points, spin-polarised): 20 min on 16 vCPUs (AMD EPYC).", "Together these used 7.8 vCPU-hours."]}}